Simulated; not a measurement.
{"formula": "LaCu3Ru4O12", "space_group": "Im-3", "property": "Raman spectrum", "method": {"name": "harmonic modes at Γ, from force constants by displacements in r²SCAN", "program": "The DFT code, with our own scripts for the modes and their symmetries", "known_error": "In our tests on 8 metals, half of 23 measured Raman lines were met within 2.1%, but three were 13 to 15% off."}, "notes": ["Only a few kinds of bond are examined in naming a mode's motion, so it may also stretch others.", "The lines' areas aren't calculated.", "Scattering by magnons is left out.", "The k-points can move a metal's low modes far: in our tests a denser mesh raised one by half in one metal, and made a large imaginary one real in another.", "The remaining notes are on the crystal's structure and ground state.", "r²SCAN binds monovalent Cu in oxides too weakly against divalent Cu and the metal, by about 0.1 eV for each Cu atom in our test against measurement. So it makes Cu₂O unstable against CuO and Cu, though the real one is stable.", "Without a U, r²SCAN can turn an insulating oxide or halide with moments into a metal.", "r²SCAN can give a metal moments that are too large, or that the real one lacks, and can choose the wrong order."], "caution": "Some of these results are doubtful; see the notes after them.", "structure": {"cell": {"a": 7.471}, "sites": [["La", "2a", 0, 0, 0], ["Cu", "6b", 0, 0.5, 0.5], ["Ru", "8c", 0.25, 0.25, 0.25], ["O", "24g", 0, 0.1727, 0.3084]], "relaxed_in": "r²SCAN", "starting_structure": "a calculated one from the Materials Project"}, "values": {"lines_allowed_by_symmetry": 8, "strongest_line_cm-1": null, "strongest_line_percent_of_area": null, "strongest_line_efficiency_1e-9_per_cm_per_sr": null, "total_efficiency_1e-9_per_cm_per_sr": null, "lines": [{"frequency_cm-1": 200, "symmetry": "Tg", "kinetic_energy_and_motion": "O 100%"}, {"frequency_cm-1": 303, "symmetry": "Eg", "kinetic_energy_and_motion": "O 100%"}, {"frequency_cm-1": 405, "symmetry": "Tg", "kinetic_energy_and_motion": "O 100%; stretches Cu–O"}, {"frequency_cm-1": 413, "symmetry": "Ag", "kinetic_energy_and_motion": "O 100%"}, {"frequency_cm-1": 475, "symmetry": "Ag", "kinetic_energy_and_motion": "O 100%; stretches Cu–O"}, {"frequency_cm-1": 479, "symmetry": "Tg", "kinetic_energy_and_motion": "O 100%; stretches Ru–O"}, {"frequency_cm-1": 523, "symmetry": "Eg", "kinetic_energy_and_motion": "O 100%; stretches Cu–O"}, {"frequency_cm-1": 543, "symmetry": "Tg", "kinetic_energy_and_motion": "O 100%; stretches Ru–O"}], "optical_modes_by_where_symmetry_allows_them": {"Raman": "2Ag + 2Eg + 4Tg", "infrared": "11Tu", "neither Raman nor infrared": "2Au + 2Eu"}}, "ground_state": {"method": "r²SCAN", "program": "dft", "energy_above_hull_meV_per_atom": 9, "magnetic_order": "ferrimagnetic"}, "notes_on_the_results": {"notes": ["In r²SCAN the crystal has no gap, so any laser would be in resonance.", "A separate calculation of its harmonic spectrum, by frozen waves, found no imaginary mode at its own wavevectors.", "The remaining notes are on the crystal's structure and ground state.", "The ground state leaves out spin–orbit coupling, which is strong on Ru, and can change or remove the moments, and with them the order and any gap."]}, "run_times": {"this_property": ["r²SCAN finite-difference Γ-point phonons with their ground state (20 atoms, 8×8×8 k-mesh, spin-polarised): 16 min on 16 vCPUs (AMD EPYC)."]}}